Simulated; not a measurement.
{"formula": "KBrO4", "space_group": "Pnma", "property": "spin–orbit splittings at the band edges", "method": {"name": "r²SCAN with spin–orbit coupling", "program": "dft", "known_error": "In our tests on 11 semiconductors with no atom heavier than tellurium, r²SCAN's split-off energies were typically 5% under the measured ones (in Carrier and Wei, arXiv:cond-mat/0403409), while its gaps are usually too narrow, and its spin splittings have had only one test against measurement (Sakano et al., arXiv:1205.3005)."}, "notes": ["The bands, and so the gap, were made self-consistent with spin–orbit coupling, with no atom moved.", "The crystal has an inversion, which with time reversal keeps every level twofold, so no band's spins are split.", "Coordinates of k are in the reciprocal axes of the conventional cell.", "The remaining notes are on the crystal's structure and ground state.", "The gap in r²SCAN is typically 20 to 30% too narrow, by our tests."], "structure": {"cell": {"a": 8.926, "b": 5.881, "c": 7.492}, "sites": [["K", "4c", 0.1779, 0.25, 0.1615], ["Br", "4c", 0.0719, 0.25, 0.6845], ["O", "4c", 0.2125, 0.25, 0.5474], ["O", "4c", 0.4149, 0.25, 0.9235], ["O", "8d", 0.0815, 0.0259, 0.8111]], "relaxed_in": "r²SCAN", "starting_structure": "a measured one from the Crystallography Open Database"}, "values": {"r²SCAN_gap_without_the_coupling_eV": 4.23, "r²SCAN_gap_with_the_coupling_eV": 4.23, "valence_top_at": "near k = (0, 0, 0.29)", "conduction_bottom_at": "Γ", "valence_spin_splitting_meV": 0, "valence_spin_splitting_coefficient_α_eV_Å": 0, "conduction_spin_splitting_meV": 0, "conduction_spin_splitting_coefficient_α_eV_Å": 0}, "ground_state": {"method": "r²SCAN", "program": "dft", "energy_above_hull_meV_per_atom": 260, "magnetic_order": "none"}, "notes_on_the_results": {"notes": ["Without the coupling, neither edge is a threefold level that lies clear of the other bands, so no split-off energy is given."]}, "run_times": {"this_property": ["r²SCAN+SOC single point with band energies (24 atoms, 24 k-points, with a search for the band edges over many further k-points): 18 s on 16 vCPUs (AMD EPYC)."]}}